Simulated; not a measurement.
{"formula": "Na2C6O6S2Cl4·2H2O", "space_group": "P2_1/c", "property": "relaxed structure and formation energy", "method": {"name": "r²SCAN+rVV10", "program": "dft", "known_error": "On molecular and organic crystals with hydrogen in our tests, none with a Hubbard U, it put 14 formation energies 0.1 eV per atom below their measured enthalpies, and made volumes 5% too small, on average. Its competing phases and elements may have used any of our builds. Put on one zero, their energies agreed within 0.13 meV per atom in nine of ten, but about one magnetic run in fifty ended in another state."}, "notes": ["The hull is built from a list of measured and predicted phases of these elements, in the same method. Most of those were relaxed by a learned potential and then loosely by DFT, which in a few left the potential's cell as it was.", "A label such as H1 counts that element's sites, in the structure's order.", "Our list of phases has no other structure of this formula, so none was compared.", "The gap in r²SCAN+rVV10 is typically 20 to 30% too narrow, by our tests."], "values": {"formation_energy_eV_per_atom": -0.896, "energy_above_hull_meV_per_atom": 229, "cohesive_energy_eV_per_atom": 4.44, "band_gap_eV": 3.14, "gap_is_direct": false, "least_direct_gap_eV": 3.3, "density_g_per_cm3": 2.25, "volume_Å3_per_atom": 12.97, "magnetic_order": "none", "dimensions_of_bonding": 3, "is_polar": false, "nearest_neighbours_Å": {"H–O": 0.97, "C–C": 1.4, "O–S": 1.45, "C–Cl": 1.72, "Na–O": 2.3}, "neighbours": {"Na": "5 O (2 at 2.30, 2 at 2.31 and 1 at 2.39 Å)", "H1 and H2": "1 O at 0.97 Å, facing 1 O at 1.90 to 1.91 Å (O–H···O 160 to 165°)", "C1": "2 C at 1.40 Å (117° apart) and 1 S at 1.83 Å", "C2 and C3": "2 C at 1.40 to 1.41 Å (121 to 122° apart) and 1 Cl at 1.72 Å", "O1": "2 H at 0.97 Å (106° apart) and 2 Na at 2.31 and 2.39 Å (Na–O–Na 122°)", "O2, O3 and O4": "1 S at 1.45 to 1.46 Å and 1 Na at 2.30 to 2.31 Å", "S": "3 O (2 at 1.45 and 1 at 1.46 Å) and 1 C at 1.83 Å", "Cl1 and Cl2": "1 C at 1.72 Å"}, "lowest_mixture_of_other_formulas": [{"formula": "CO2", "space_group": "Pa-3", "share_of_atoms": 0.385, "formation_energy_eV_per_atom": -1.384, "structure_is_from": "the Materials Project"}, {"formula": "(H3O)Cl", "space_group": "R3m", "share_of_atoms": 0.256, "formation_energy_eV_per_atom": -0.969, "structure_is_from": "the Materials Project"}, {"formula": "NaCl", "space_group": "Fm-3m", "share_of_atoms": 0.154, "formation_energy_eV_per_atom": -2.147, "structure_is_from": "the Materials Project"}, {"formula": "C", "share_of_atoms": 0.103}, {"formula": "S2Cl2", "space_group": "Fdd2", "share_of_atoms": 0.051, "formation_energy_eV_per_atom": -0.269, "structure_is_from": "the Materials Project"}, {"formula": "S", "share_of_atoms": 0.051}], "energy_above_that_mixture_meV_per_atom": 229}, "measured": ["Measured at 153 K: a = 11.567 Å, b = 5.585 Å, c = 10.723 Å and β = 91.49° (Muesmann et al., Dalton Transactions, 2011; COD 7015130). The relaxed volume is 2.6% smaller. In the measured cell, the relaxed fractional coordinates put every atom but H within 0.12 Å of its measured place, and every H within 0.19 Å. A measured place of H is often rough, above all where it was found with X-rays, which hardly see H and put it too near the atom that it is bonded to.", "Measured: volume 13.32 Å³/atom (153 K, diffraction)."], "structure": {"cell": {"a": 11.457, "b": 5.545, "c": 10.62, "beta": 91.78}, "sites": [["Na", "4e", 0.123, 0.0253, 0.2009], ["H", "4e", 0.107, 0.1344, 0.889], ["H", "4e", 0.1119, 0.5037, 0.2623], ["C", "4e", 0.3761, 0.5086, 0.0122], ["C", "4e", 0.429, 0.1637, 0.4363], ["C", "4e", 0.4491, 0.6754, 0.0745], ["O", "4e", 0.0667, 0.1146, 0.8076], ["O", "4e", 0.1815, 0.2375, 0.5364], ["O", "4e", 0.1802, 0.6141, 0.8978], ["O", "4e", 0.1861, 0.6599, 0.1261], ["S", "4e", 0.2171, 0.5132, 0.0187], ["Cl", "4e", 0.3464, 0.1343, 0.8484], ["Cl", "4e", 0.3968, 0.5949, 0.6652]], "relaxed_in": "r²SCAN+rVV10", "before_relaxation": {"source": "a measured one from the Crystallography Open Database", "space_group": "P2_1/c", "cell": {"a": 11.567, "b": 5.585, "c": 10.723, "beta": 91.49}, "sites": [["Na", "4e", 0.1244, 0.0328, 0.1987], ["H", "4e", 0.1011, 0.1305, 0.8779], ["H", "4e", 0.1012, 0.5052, 0.2751], ["C", "4e", 0.3767, 0.511, 0.0107], ["C", "4e", 0.4295, 0.1605, 0.4361], ["C", "4e", 0.4493, 0.6745, 0.0737], ["O", "4e", 0.0663, 0.1045, 0.8089], ["O", "4e", 0.1839, 0.2288, 0.5364], ["O", "4e", 0.1846, 0.6084, 0.8931], ["O", "4e", 0.1869, 0.6713, 0.1175], ["S", "4e", 0.219, 0.518, 0.0152], ["Cl", "4e", 0.3482, 0.137, 0.849], ["Cl", "4e", 0.3975, 0.5973, 0.6644]]}}, "notes_on_the_results": {"notes": ["DFT reaches this structure both by itself and after a learned potential has taken the relaxation's first steps. No distortion of lower symmetry was looked for, except any that an order of spins or orbitals brings, so the crystal may be unstable against one.", "Through its 5 O, Na shares corners with 2 Na (Na–O–Na 122°) and 3 S. Through its 3 O, S shares corners with 3 Na. That count leaves out C and Cl.", "The formation energy is relative to bcc Na, H₂ molecules, graphite, O₂ molecules, orthorhombic S₈ and Cl₂ molecules.", "The relaxed crystal is itself among the listed phases, and the Materials Project or the COD lists a sample in its space group.", "No moments survive from a start with parallel spins.", "The band gap is indirect, from Γ to the zone-boundary point k = (0, 0.5, 0.5). The least direct gap lies at the zone-boundary point k = (0.5, 0, 0). Here k is in the reciprocal axes of the conventional cell."]}, "run_times": {"relaxation_and_ground_state": ["The learned potential PET-MAD, first guess at the structure, which DFT may not use (52 atoms): 25 s on 4 vCPUs (AMD EPYC).", "r²SCAN+rVV10 single point, 3 runs (52 atoms): from 15 s (16 k-points, spin-polarised) to 21 s (72 k-points) on 16 vCPUs (AMD EPYC), summing to 53 s.", "r²SCAN+rVV10 relaxation, 2 runs (52 atoms, 9 steps): 22 s (8 k-points) and 26 s (16 k-points) on 16 vCPUs (AMD EPYC).", "r²SCAN+rVV10 single point with band energies, 2 runs (52 atoms, 16 k-points): 17 s (bands at 44 k-points) and 42 s (bands at 30 k-points) on 16 vCPUs.", "Together these used 44 vCPU-minutes."]}}